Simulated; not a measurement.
{"formula": "Cu6ZnGe", "space_group": "P-6m2", "property": "Bader charges", "method": {"name": "r²SCAN, with Bader's analysis of the density", "program": "our DFT code", "known_error": "In our tests on over 100 crystals, our DFT code's and VASP's mean charges of an element differed by 0.01 e in the median, and by about 0.3 e at most, in perchlorates, where our DFT code's match a calculation with all the electrons."}, "notes": ["A Bader charge is not an oxidation state: in a salt it's usually smaller, and in an alloy it also counts how the atoms share the space.", "Our own script averages the atoms' charges, and gives any maximum of the density on a bond between two like atoms of a non-metal or metalloid to those atoms.", "Electrons between the atoms, as in an electride, count as an atom's unless the density has a maximum there."], "values": {"mean_charges_e": {"Cu": -0.02, "Zn": 0.21, "Ge": -0.08}, "mean_basin_volumes_Å3": {"Cu": 11.7, "Zn": 11.9, "Ge": 14.6}}, "structure": {"cell": {"a": 5.157, "c": 4.2}, "sites": [["Cu", "3j", 0.5018, 0.4982, 0], ["Cu", "3k", 0.8326, 0.1674, 0.5], ["Zn", "1a", 0, 0, 0], ["Ge", "1d", "1/3", "2/3", 0.5]], "relaxed_in": "r²SCAN", "starting_structure": "a calculated one from the Alexandria database"}, "ground_state": {"method": "r²SCAN", "program": "our DFT code", "energy_above_hull_meV_per_atom": 10, "magnetic_order": "none"}, "run_times": {"this_property": ["Our DFT code, r²SCAN single point with Bader charges (8 atoms, 1,200 k-points): 39 s on 4 vCPUs (AMD EPYC)."]}}